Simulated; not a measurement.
{"formula": "LiPbScO4", "space_group": "Imma", "property": "relaxed structure and formation energy", "method": {"name": "r²SCAN", "program": "dft", "known_error": "On oxides and halides in our tests, it missed measured formation enthalpies by 0.07 eV per atom and volumes by 1% on average. Its competing phases and elements may have used any of our builds. Put on one zero, their energies agreed within 0.13 meV per atom in nine of ten, but about one magnetic run in fifty ended in another state."}, "notes": ["A learned potential took the relaxation's first steps, and DFT finished it. No distortion of lower symmetry was looked for, except any that an order of spins or orbitals brings, so the crystal may be unstable against one.", "The values with spin–orbit coupling rest on a further run, with no atom moved. All the others leave it out. In our tests on four compounds of Pb, formation energies lay 0.12 eV per atom below measured enthalpies on average without the coupling, and 0.03 below with it.", "The hull is built from a list of measured and predicted phases of these elements, in the same method. Most of those were relaxed by a learned potential and then loosely by DFT, which in a few left the potential's cell as it was.", "In our tests the cohesive energies of 22 transition metals missed by 0.4 eV per atom on average, and a compound carries its elements' errors in proportion.", "Without spin–orbit coupling, which lowers free atoms of Tl, Pb, Bi and Po, the cohesive energy is too high.", "A label such as O1 counts that element's sites, in the structure's order.", "The formation energy is relative to bcc Li, fcc Pb, hcp Sc (ferromagnetic in r²SCAN, unlike the real metal; the moments lower that metal by about 40 meV per Sc atom) and O₂ molecules.", "Our list of phases has no other structure of this formula, so none was compared.", "The gap in r²SCAN is typically 20 to 30% too narrow, by our tests."], "values": {"formation_energy_eV_per_atom": -2.207, "energy_above_hull_meV_per_atom": 62, "cohesive_energy_eV_per_atom": 5.03, "band_gap_eV": 1.74, "gap_is_direct": true, "least_direct_gap_eV": 1.74, "density_g_per_cm3": 5.85, "volume_Å3_per_atom": 13.09, "magnetic_order": "none", "formation_energy_with_spin_orbit_eV_per_atom": -2.173, "band_gap_with_spin_orbit_eV": 1.75, "least_direct_gap_with_spin_orbit_eV": 1.75, "dimensions_of_bonding": 3, "is_polar": false, "nearest_neighbours_Å": {"Li–O": 2.08, "Sc–O": 2.12, "Pb–O": 2.17}, "neighbours": {"Li": "4 O (2 at 2.08 and 2 at 2.16 Å) [LiO₄ tetrahedron, angles 106 to 115°]", "Pb": "6 O (2 at 2.17 and 4 at 2.20 Å) [PbO₆ octahedron, angles 84 to 96°]", "Sc": "6 O (4 at 2.12 and 2 at 2.16 Å) [ScO₆ octahedron, angles 84 to 96°]", "O1": "2 Sc at 2.12 Å, 1 Li at 2.16 Å and 1 Pb at 2.17 Å", "O2": "1 Li at 2.08 Å, 1 Sc at 2.16 Å and 2 Pb at 2.20 Å"}, "shortest_distances_of_other_pairs_Å": {"Sc–Sc": 3.14, "Pb–Sc": 3.18, "Pb–Pb": 3.25, "Li–Pb": 3.69, "Li–Sc": 3.76, "Li–Li": 3.81}, "lowest_mixture_of_other_formulas": [{"formula": "LiScO2", "space_group": "I4_1/amd", "share_of_atoms": 0.571, "formation_energy_eV_per_atom": -3.247, "structure_is_from": "the Materials Project"}, {"formula": "PbO2", "space_group": "P4_2/mnm", "share_of_atoms": 0.429, "formation_energy_eV_per_atom": -0.964, "structure_is_from": "the Materials Project"}], "energy_above_that_mixture_meV_per_atom": 62}, "structure": {"cell": {"a": 6.287, "b": 6.497, "c": 8.975}, "sites": [["Li", "4e", 0, 0.25, 0.6305], ["Pb", "4a", 0, 0, 0], ["Sc", "4c", 0.25, 0.25, 0.25], ["O", "8h", 0, 0.0312, 0.2408], ["O", "8i", 0.2359, 0.25, 0.0098]], "relaxed_in": "r²SCAN", "before_relaxation": {"source": "a calculated one from the Alexandria database", "space_group": "Imma", "cell": {"a": 6.336, "b": 6.574, "c": 9.104}, "sites": [["Li", "4e", 0, 0.25, 0.6313], ["Pb", "4a", 0, 0, 0], ["Sc", "4c", 0.25, 0.25, 0.25], ["O", "8h", 0, 0.0314, 0.2415], ["O", "8i", 0.2374, 0.25, 0.0108]]}}, "notes_on_the_results": {"notes": ["Through its 4 O, Li shares corners with 6 Pb and 6 Sc. Through its 6 O, Pb shares edges with 2 Pb and 4 Sc, and corners with 6 Li. Through its 6 O, Sc shares edges with 4 Pb and 2 Sc, and corners with 6 Li.", "No moments survive from a start with parallel spins.", "The band gap is direct, at Γ."]}, "run_times": {"relaxation_and_ground_state": ["The learned potential PET-MAD, first guess at the structure, which DFT may not use (14 atoms): 7 s on 4 vCPUs (AMD EPYC).", "r²SCAN single point, 3 runs (14 atoms): from 7 s (45 k-points) to 14 s (192 k-points) on 4 vCPUs (Intel Xeon), summing to 33 s.", "r²SCAN relaxation (14 atoms, 48 k-points, 6 steps): 22 s on 4 vCPUs (Intel Xeon).", "r²SCAN single point with band energies, 2 runs (14 atoms, 48 k-points): 6 s (bands at 4 k-points) and 16 s (bands at 76 k-points) on 4 vCPUs (Intel Xeon).", "r²SCAN+SOC single point with band energies (14 atoms, 45 k-points, bands at 9 k-points): 18 s on 16 vCPUs (Intel Xeon).", "Together these used 10 vCPU-minutes."]}}